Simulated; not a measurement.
{"formula": "C20H15NO3", "space_group": "P-1", "property": "band gap", "method": {"name": "HSE06, without phonons or spin–orbit coupling, but for the values that name the coupling", "program": "dft", "known_error": ""}, "notes": ["HSE06's band edges were sought on its k-mesh, at points where the ground state's bands lie at or near their edges, and where its own levels pointed to a narrower gap. So a place that symmetry doesn't fix is usually taken from those bands, and is only rough.", "Coordinates of k are in the reciprocal axes of the conventional cell."], "values": {"band_gap_eV": 2.74, "gap_type": "indirect", "valence_top_at": "zone-boundary point k = (0, 0.5, 0.5)", "conduction_bottom_at": "zone-boundary point k = (0.5, 0, 0)", "least_direct_gap_eV": 2.8, "least_direct_gap_at": "near k = (−0.29, 0.36, 0.16)", "band_gap_with_spin_orbit_eV": 2.74}, "structure": {"cell": {"a": 6.837, "b": 9.074, "c": 12.739, "alpha": 73.58, "beta": 76.69, "gamma": 78.61}, "sites": [["C", "2i", 0.0408, 0.1793, 0.3244], ["C", "2i", 0.0373, 0.7443, 0.501], ["C", "2i", 0.0858, 0.8165, 0.5732], ["C", "2i", 0.1402, 0.3228, 0.4674], ["C", "2i", 0.1869, 0.4764, 0.8339], ["C", "2i", 0.2196, 0.2461, 0.2935], ["C", "2i", 0.1903, 0.4152, 0.7426], ["C", "2i", 0.2015, 0.381, 0.9371], ["C", "2i", 0.2075, 0.2585, 0.7566], ["C", "2i", 0.2207, 0.2179, 0.9545], ["C", "2i", 0.2232, 0.1556, 0.8623], ["C", "2i", 0.2441, -0.005, 0.8804], ["C", "2i", 0.2582, 0.9715, 0.0732], ["C", "2i", 0.2683, 0.3175, 0.3665], ["C", "2i", 0.2611, 0.8995, 0.9857], ["C", "2i", 0.2804, 0.8755, 0.1802], ["C", "2i", 0.2702, 0.893, 0.5429], ["C", "2i", 0.2847, 0.7352, 0.0091], ["C", "2i", 0.3009, 0.7177, 0.1992], ["C", "2i", 0.3034, 0.6462, 0.1134], ["H", "2i", 0.0002, 0.1223, 0.27], ["H", "2i", 0.1352, 0.743, 0.4214], ["H", "2i", 0.1798, 0.3799, 0.5221], ["H", "2i", 0.1713, 0.6012, 0.8208], ["H", "2i", 0.1761, 0.4947, 0.6624], ["H", "2i", 0.1987, 0.4271, 1.0073], ["H", "2i", 0.2087, 0.2087, 0.6884], ["H", "2i", 0.251, 0.9445, 0.8116], ["H", "2i", 0.2837, 0.929, 0.2458], ["H", "2i", 0.2919, 0.6827, 0.9415], ["H", "2i", 0.3194, 0.6451, 0.2809], ["H", "2i", 0.2956, 0.1973, 0.1472], ["H", "2i", 0.3235, 0.5206, 0.131], ["H", "2i", 0.4086, 0.3675, 0.3421], ["H", "2i", 0.4989, 0.9473, 0.4286], ["O", "2i", 0.3148, 0.9576, 0.6057], ["O", "2i", 0.3486, 0.2448, 0.1972], ["O", "2i", 0.3816, 0.8865, 0.4448], ["N", "2i", 0.2385, 0.1264, 0.0561]], "relaxed_in": "r²SCAN+rVV10", "starting_structure": "a measured one from the Crystallography Open Database"}, "ground_state": {"method": "r²SCAN+rVV10", "program": "dft", "energy_above_hull_meV_per_atom": 175, "band_gap_eV": 2.14, "magnetic_order": "none"}, "notes_on_the_results": {"notes": ["Spin–orbit coupling doesn't change the gap in r²SCAN on this structure, and so is taken not to change HSE06's.", "The remaining notes are on the crystal's structure and ground state.", "Its volume ends 7% smaller than in the measured structure from which it began. The calculation leaves out thermal and zero-point expansion."]}, "run_times": {"this_property": ["HSE06 single point with band energies (78 atoms, 12 k-points, bands at 8 k-points): 92 s on 32 vCPUs (Intel Xeon).", "r²SCAN single point, 2 runs (78 atoms): 9 s (18 k-points) and 41 s (64 k-points) on 16 vCPUs.", "r²SCAN single point with band energies, 3 runs (78 atoms, 18 k-points): from 20 s (bands at 15 k-points) to 49 s (bands at 68 k-points) on 16 vCPUs (Intel Xeon), summing to 1.9 min.", "r²SCAN+SOC single point with band energies (78 atoms, 18 k-points, with a search for the band edges over many further k-points): 75 s on 16 vCPUs (Intel Xeon).", "Together these used 1.9 vCPU-hours.", "Of these, the runs added for a study of the band edges with spin–orbit coupling (methods run: r²SCAN, r²SCAN+SOC) used 64 vCPU-minutes.", "A calculation may also rest on runs that weren't added for it."]}}